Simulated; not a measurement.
{"formula": "SrZn3In", "space_group": "I4mm", "property": "electric field gradients and quadrupole couplings", "method": {"name": "r²SCAN", "program": "dft", "known_error": "In our tests on 74 crystals, 83 quadrupole couplings of various elements lay typically 10% from the measured ones, and within 25% four times in five, though small ones can be far off."}, "notes": ["The gradients are for atoms at rest. Vzz is the tensor's principal value of largest size. A coupling is the size of eQVzz/h, for the isotope's tabulated quadrupole moment Q (Stone, IAEA, INDC(NDS)-0833, 2021). A site's number counts its element's sites in the structure's order.", "Spin–orbit coupling is left out, which can move the gradients at and beside In. In our tests it moved some heavy elements' by next to nothing, and Bi's in Bi₂Se₃ by over half."], "caution": "Some of these results are doubtful; see the notes after them.", "values": {"sites": {"Sr": {"Vzz_1e21_V_per_m2": 1.73, "asymmetry": 0.0, "isotope": "87Sr", "quadrupole_coupling_size_MHz": 12.8, "highest_NQR_line_MHz": 2.13}, "Zn1": {"Vzz_1e21_V_per_m2": 1.43, "asymmetry": 0.0, "isotope": "67Zn", "quadrupole_coupling_size_MHz": 4.21, "highest_NQR_line_MHz": 1.26}, "Zn2": {"Vzz_1e21_V_per_m2": -1.04, "asymmetry": 0.76, "isotope": "67Zn", "quadrupole_coupling_size_MHz": 3.06, "highest_NQR_line_MHz": 0.843}, "In": {"Vzz_1e21_V_per_m2": 1.88, "asymmetry": 0.0, "Vzz_axis": "along c (towards a neighbouring Zn)", "isotope": "115In", "quadrupole_coupling_size_MHz": 35.1, "highest_NQR_line_MHz": 5.85}}}, "structure": {"cell": {"a": 4.479, "c": 10.985}, "sites": [["Sr", "2a", 0, 0, 0], ["Zn", "2a", 0, 0, 0.3761], ["Zn", "4b", 0, 0.5, 0.2649], ["In", "2a", 0, 0, 0.624]], "relaxed_in": "r²SCAN", "starting_structure": "a calculated one from the Alexandria database"}, "ground_state": {"method": "r²SCAN", "program": "dft", "energy_above_hull_meV_per_atom": 71, "magnetic_order": "none"}, "notes_on_the_results": {"notes": ["At In, a coarser mesh of k-points changes the gradient by 14%.", "By Löwdin's projections, In's p orbital along the axis of Vzz holds 1.00 electrons, and the two across it 1.03 each on average. These counts move charge from anions to cations, so they compare only between sites with like neighbours, and to about 0.03 electron. In our tests an imbalance of under 0.2 electron followed the gradient poorly.", "At Sr, Zn1 and Zn2, a coarser mesh of k-points may change the gradient by up to a quarter, or by 0.04 × 10²¹ V/m² where it is small.", "The remaining notes are on the crystal's structure and ground state.", "The crystal's relaxation began in space group Fmm2 with 5 atoms in the primitive cell, and ended within 0.03 Å of the higher symmetry of space group I4mm."]}, "run_times": {"this_property": ["r²SCAN single point with electric field gradients, 2 runs (5 atoms): 27 s (1,600 k-points) and 56 s (3,888 k-points) on 4 vCPUs (AMD EPYC).", "r²SCAN single point (5 atoms, 864 k-points): 24 s on 4 vCPUs (AMD EPYC).", "Together these used 7.1 vCPU-minutes."]}}